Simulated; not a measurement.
{"material": "amorphous Si oxynitride with 32% N", "nominal_atomic_percent": {"N": 20.25, "O": 43.04, "Si": 36.71}, "how_its_cells_were_made": "The learned potential PET-MAD-S 1.6 cooled 6 melts of about 98 atoms (starting temperature 3900 to 4200 K) at 86 to 92 K/ps, with its pressure corrected to DFT's, to 45% of their starting temperature, and then to 300 K in a few ps. VASP, in r²SCAN+rVV10 without spin, then relaxed each glass's atoms and volume at 0 K. Springs kept the hot anions from pairing. So fast a quench leaves more disorder than a real glass has, and the composition may really crystallise or unmix.", "cell": "Number 3 of 6. One cell's values scatter about the glass's.", "atoms_in_the_cell": {"N": 20, "O": 44, "Si": 37}, "structure": {"method": "A learned potential's quench, last relaxed in r²SCAN+rVV10 by our DFT code.", "cubic_cell_side_angstrom": 11.181, "positions_angstrom": {"N": [[8.43, 10.92, 6.51], [7.3, 2.43, 2.26], [0.02, 6.51, 7.08], [8.04, 10.86, 0.65], [9.67, 1.22, 1.52], [4.89, 5.92, 3.42], [0.71, 10.72, 1.42], [9.0, 8.52, 5.49], [3.21, 1.05, 1.18], [2.64, 3.69, 10.87], [0.05, 4.78, 10.95], [10.09, 9.13, 1.02], [10.98, 7.32, 9.62], [9.64, 3.95, 1.99], [4.12, 6.02, 0.67], [6.57, 7.71, 7.18], [10.84, 6.57, 4.31], [3.8, 3.61, 2.28], [9.69, 6.48, 0.77], [8.78, 7.63, 8.12]], "O": [[6.78, 7.17, 4.73], [10.82, 10.59, 5.1], [5.46, 0.54, 2.57], [7.66, 2.15, 10.85], [0.98, 8.18, 2.62], [2.37, 6.34, 9.78], [0.81, 5.54, 2.19], [6.29, 4.75, 5.46], [2.3, 6.45, 4.15], [1.86, 10.31, 6.32], [3.34, 10.04, 2.15], [6.05, 9.56, 5.28], [5.42, 10.21, 0.43], [0.48, 2.29, 9.8], [1.05, 0.05, 8.61], [5.09, 2.57, 0.17], [7.55, 2.19, 7.38], [5.36, 2.6, 4.36], [8.87, 6.11, 5.62], [6.74, 6.63, 9.78], [3.73, 4.65, 5.47], [6.46, 4.05, 9.54], [8.9, 5.26, 9.65], [7.52, 5.07, 3.17], [4.29, 7.38, 5.6], [1.56, 8.38, 0.11], [5.78, 0.39, 6.75], [0.91, 1.6, 5.84], [11.11, 4.16, 5.61], [11.08, 2.36, 3.64], [10.78, 9.31, 7.41], [10.33, 11.15, 10.37], [0.73, 2.71, 1.23], [1.89, 0.24, 3.79], [6.95, 9.25, 9.65], [5.02, 2.92, 6.95], [7.34, 4.81, 0.64], [7.11, 0.7, 4.45], [8.74, 7.67, 2.93], [9.5, 2.16, 5.73], [5.69, 1.56, 9.1], [9.96, 1.27, 8.13], [7.48, 8.29, 0.78], [1.85, 8.69, 8.6]], "Si": [[3.75, 6.1, 4.71], [8.96, 7.92, 1.33], [6.27, 1.65, 3.41], [6.22, 2.59, 10.24], [7.19, 7.88, 8.82], [3.62, 2.7, 0.9], [9.36, 7.34, 4.34], [0.61, 9.04, 1.28], [1.2, 9.91, 7.74], [4.47, 11.03, 1.49], [5.99, 1.77, 7.54], [7.92, 4.03, 1.98], [6.95, 9.7, 0.09], [0.99, 6.72, 3.29], [3.05, 5.34, 10.84], [1.14, 0.11, 5.19], [0.95, 3.35, 10.92], [10.01, 10.86, 0.78], [10.69, 5.71, 5.79], [10.18, 5.99, 10.35], [2.14, 0.02, 2.15], [10.56, 2.49, 2.13], [4.29, 5.13, 2.04], [1.45, 7.69, 9.85], [6.42, 5.68, 4.14], [10.63, 5.18, 1.36], [8.17, 7.41, 6.56], [8.87, 1.36, 6.97], [5.76, 8.04, 5.74], [6.84, 10.91, 5.71], [7.36, 5.2, 10.23], [9.73, 9.91, 6.08], [10.96, 2.6, 5.22], [10.46, 7.57, 8.04], [11.03, 0.91, 9.29], [5.05, 3.68, 5.53], [8.03, 1.32, 1.04]]}}, "density": {"method": "The volume that VASP's r²SCAN+rVV10 gave after the learned potential's quench.", "known_error": "It was 4% from the measured density (root mean square) in 45 oxide glasses and dense films.", "g_per_cm3": 2.4}, "thermal_conductivity": {"method": "Calculated by the harmonic theory of Allen and Feldman, in r²SCAN+rVV10 without spin, by our plane-wave PAW DFT code. That relaxed the cell's atoms again at its volume, to 0.003 eV/Å, and found its force constants by perturbation theory, at 500 eV and Γ. They were interpolated to 4×4×4 wavevectors, with the long-ranged forces of the Born charges. A mode's diffusivity sums its couplings to the others by the heat flux, and we gave that sum's delta function a Gaussian's standard deviation of 1.6 meV, which is four spacings of the lower half of the modes. The modes have Bose–Einstein statistics, and the structure is frozen at every temperature. Anharmonicity, the long free paths of sound waves, any electrons' heat and a film's interfaces are left out.", "known_error": "It usually reads low, and it failed its check on films. For about 55 bulk oxide glasses at room temperature, it gave a median 0.8 of the measured value, and 0.65 to 1.1 for eight in ten. About a quarter of those were measured as diffusivities, which we multiplied by our own heat capacities. For 19 oxide and nitride films the median was 0.8 too, but that range was 0.5 to 1.6, and it predicted the changes between one laboratory's films no better than assuming none. In–Zn and In–Ga–Zn oxides read 0.45 to 0.75, and no oxide of Hf or Zr could be checked. Other temperatures are nearly unchecked, and the cold values can be much lower still, as Si₃N₄'s was at 100 K.", "at_300_k_w_per_m_k": 0.997, "along_x_y_and_z_at_300_k_w_per_m_k": [0.771, 1.14, 1.09], "by_temperature_w_per_m_k": {"100 K": 0.451, "150 K": 0.659, "200 K": 0.807, "250 K": 0.915, "300 K": 0.997, "400 K": 1.11, "500 K": 1.18, "600 K": 1.23}}, "dielectric_response": {"method": "Perturbation theory in r²SCAN+rVV10 by our DFT code, on a shifted 2×2×2 mesh, with the ions' part from the harmonic modes at Γ. One soft mode can dominate that part in a cell.", "known_error": "These weren't themselves checked against measurements. In 356 oxide cells both constants were a median 2% above those of a method in VASP, whose static constant erred by about 25% against measured oxides. That one was 1.6 to 1.8 times too high for five of nine films with much La or Zr, and only 0.4 to 0.6 of the four highest measured constants, those of Nb₂O₅, SrTa₂O₆, LaLuO₃ and a bismuth borate.", "electronic_dielectric_constant": 2.58, "static_dielectric_constant": 4.96, "mean_born_charges_e": {"N": -2.0, "O": -1.73, "Si": 3.14}}, "run_times": ["r²SCAN+rVV10 relaxation, perturbation theory with a field and Allen–Feldman sums in our DFT code (101 atoms): 474 s on 16 vCPUs (AMD EPYC)."]}